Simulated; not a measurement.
{"material": "amorphous Ge₁₅Te₇₀Se₁₅", "family": "selector and phase-change alloys", "design": {"base": "Te", "second": "Ge", "second_percent": 15, "third": "Se", "third_percent": 15, "fourth": null, "fourth_percent": 0}, "nominal_atomic_percent": {"Ge": 15.0, "Se": 15.0, "Te": 70.0}, "method": "One cell of this glass, which learned potentials quenched from the melt and DFT then relaxed. One cell's values scatter about the glass's. The melts were cooled under a load, which was chosen to bring six trial glasses near their measured densities. So fast a quench leaves more disorder than a real glass has, and the composition may really crystallise or unmix. VASP then calculated the cells in r²SCAN+rVV10 at one k-point, without spin. A cell counts as relaxed if no force is over 0.15 eV/Å. A learned potential proposes how the ions follow a strain or a field, and directions in which it slides are pinned. That can leave one cell's modulus a fifth too high. The moduli are Voigt's averages, an upper bound. Neighbours are counted within 0.4 Å of the sum of their covalent radii but not across four-membered rings, and their means are over the atoms. The mean bond length averages each kind of bond's median. The formation energy is from the elements' crystals and molecules, whose runs had their own cutoff and k-meshes, with no correction. The electrons' responses are plain r²SCAN's. The spectrum is of independent electrons on a finer mesh, with the empty bands raised by HSE06's shift. Tauc's line is fitted where α is 100,000 to 400,000 per cm. The index is at 1550 nm, from that spectrum alone. The index leaves out the defects' absorption, below the Tauc gap or under 0.25 eV in r²SCAN. A nearly gapless cell's index can be a fifth from the others'.", "check_against_measurements": {"summary": "Against measurements on chalcogenide films and glasses, this method's mean error, and its root-mean-square error in a change, were: density 3% low and 4% (32 cases, and 1 with no value); Young's modulus 14% low and 20% (32 cases); index 7% high and 11% (18 cases); dielectric constant κ 4% high and 24% (8 cases, and 2 with no value); Tauc gap 22% low and 29% (27 cases). Over amorphous materials of all sorts, they were 1% high and 2% for 50 bond lengths, and 1% high and 13% for 53 coordination numbers. Between like materials the Tauc gap did no better than predicting no change. There were too few cases to judge dielectric constant κ. No formation energy or thermal conductivity was compared.", "properties": {"density": {"bar": "met", "least_change_taken_as_resolved": "10%"}, "Young's modulus": {"bar": "missed, with an error in a change of 20%, against a bar of 13% and 44% for predicting no change", "least_change_taken_as_resolved": "22%"}, "refractive index": {"bar": "missed, with an error in a change of 11%, against a bar of 3.5% and 22% for predicting no change", "least_change_taken_as_resolved": "13%"}, "mean bond length": {"bar": "missed, with an error in a change of 2.7% among films, against a bar of 2% and 22% for predicting no change", "least_change_taken_as_resolved": "4%"}, "mean coordination number": {"bar": "missed, with an error in a change of 13% (15% among films), against a bar of 10% and 69% for predicting no change", "least_change_taken_as_resolved": "17%"}}, "failed": {"Tauc gap, between like materials": "an error in a change of 29%, against a bar of 9% and 24% for predicting no change"}}, "atoms_in_the_cell": {"Ge": 15, "Se": 15, "Te": 70}, "density_g_per_cm3": 5.223, "youngs_modulus_gpa": 15.916, "mean_coordination": 2.4, "mean_bond_length_angstrom": 2.665, "formation_energy_ev_per_atom": 0.041, "refractive_index": 4.01, "tauc_gap_ev": 0.68, "bulk_modulus_gpa": 14.137, "shear_modulus_gpa": 6.064, "hse06_gap_between_levels_at_gamma_ev": 1.097, "failures": ["It gave no response to a field. The electrons didn't reach self-consistency."], "structure_from_the_learned_potential": {"cubic_cell_side_angstrom": 15.0, "positions_angstrom": {"Ge": [[12.279, 10.088, 4.24], [8.522, 0.479, 5.976], [2.406, 5.054, 10.273], [8.55, 10.212, 12.031], [9.277, 3.237, 3.026], [10.184, 13.954, 8.902], [3.803, 5.927, 1.375], [2.737, 5.528, 5.444], [4.962, 3.537, 9.095], [11.955, 14.675, 5.692], [1.955, 1.408, 4.951], [4.301, 6.33, 13.271], [11.626, 8.327, 12.252], [7.907, 11.205, 8.589], [5.408, 2.306, 5.755]], "Se": [[9.138, 8.378, 10.549], [3.694, 4.395, 14.559], [3.715, 2.82, 4.156], [3.773, 5.474, 8.321], [8.192, 0.164, 8.319], [12.225, 14.807, 8.059], [7.454, 11.913, 10.806], [10.168, 11.744, 8.082], [9.842, 13.847, 4.931], [3.674, 3.177, 11.076], [10.42, 14.188, 11.221], [2.588, 6.922, 11.735], [4.599, 1.516, 7.825], [10.283, 9.408, 5.371], [6.56, 0.519, 4.678]], "Te": [[6.041, 5.414, 2.615], [0.163, 4.637, 5.86], [13.851, 13.478, 4.427], [14.935, 13.94, 10.499], [12.285, 2.19, 5.082], [6.827, 9.598, 13.896], [6.62, 6.111, 12.086], [13.865, 12.615, 13.848], [7.589, 8.611, 8.472], [14.585, 9.949, 14.473], [0.613, 13.131, 1.026], [12.187, 7.36, 14.742], [6.461, 0.821, 11.235], [2.11, 8.256, 5.891], [2.428, 11.368, 9.895], [6.26, 12.4, 7.044], [1.148, 8.228, 8.526], [11.164, 4.129, 8.634], [6.853, 4.438, 6.064], [4.063, 8.19, 0.108], [11.701, 5.792, 4.564], [14.184, 8.967, 11.473], [7.58, 13.676, 14.214], [9.423, 5.889, 2.997], [1.037, 13.942, 7.93], [10.786, 4.808, 14.492], [0.7, 2.161, 7.085], [0.22, 1.755, 2.989], [13.215, 2.822, 14.379], [10.906, 1.785, 11.231], [1.744, 6.123, 2.909], [2.692, 10.433, 12.62], [14.48, 2.263, 10.371], [11.74, 11.859, 2.419], [11.363, 1.894, 2.249], [13.565, 8.079, 3.173], [13.856, 8.053, 6.922], [2.271, 14.576, 11.978], [0.518, 2.069, 12.936], [10.847, 4.923, 11.523], [14.843, 4.478, 1.153], [1.723, 0.681, 0.939], [10.323, 6.227, 7.028], [4.417, 9.483, 9.387], [9.53, 2.938, 5.729], [4.556, 10.097, 6.653], [13.024, 10.802, 9.807], [9.652, 1.862, 14.756], [5.574, 7.242, 4.633], [6.211, 11.518, 2.65], [10.883, 10.846, 13.099], [2.213, 12.313, 3.789], [4.193, 9.259, 3.383], [7.433, 2.528, 1.277], [14.799, 6.493, 14.192], [14.824, 5.0, 9.927], [13.87, 11.106, 6.027], [5.654, 0.709, 13.831], [8.574, 9.384, 3.437], [7.581, 4.005, 8.996], [11.729, 8.547, 8.62], [8.136, 7.004, 14.199], [3.863, 12.309, 1.314], [4.895, 11.902, 13.392], [3.144, 14.139, 5.578], [8.37, 3.091, 11.677], [9.993, 10.071, 1.049], [7.992, 13.643, 1.859], [0.446, 9.848, 2.138], [4.121, 13.64, 10.083]]}}, "structure_relaxed_by_dft": {"cubic_cell_side_angstrom": 15.273, "positions_angstrom": {"Ge": [[12.578, 10.26, 4.342], [8.682, 0.548, 6.157], [2.561, 5.108, 10.358], [8.707, 10.404, 12.119], [9.397, 3.299, 3.157], [10.331, 14.225, 9.067], [4.072, 5.732, 1.277], [2.75, 5.707, 5.617], [5.025, 3.574, 9.126], [12.1, 14.947, 5.873], [2.023, 1.485, 4.996], [4.586, 6.084, 13.43], [12.024, 8.644, 12.224], [8.072, 11.519, 8.751], [5.497, 2.421, 5.826]], "Se": [[9.325, 8.649, 10.562], [4.073, 4.139, 14.769], [3.839, 2.856, 4.164], [3.93, 5.598, 8.416], [8.355, 0.211, 8.492], [12.375, 15.083, 8.237], [7.66, 12.208, 10.984], [10.34, 12.035, 8.191], [9.984, 14.211, 5.044], [3.788, 3.187, 11.124], [10.54, 14.461, 11.417], [2.824, 6.8, 11.993], [4.614, 1.584, 7.847], [10.61, 9.569, 5.547], [6.703, 0.598, 4.866]], "Te": [[6.185, 5.472, 2.817], [0.152, 4.772, 5.676], [13.979, 13.769, 4.583], [0.075, 14.173, 10.832], [12.423, 2.186, 5.193], [6.923, 9.708, 13.914], [6.959, 6.07, 12.272], [14.107, 12.969, 14.271], [7.594, 8.96, 8.637], [14.952, 10.318, 14.65], [0.548, 13.498, 1.157], [12.408, 7.737, 14.793], [6.595, 0.805, 11.7], [2.232, 8.416, 6.183], [2.313, 11.993, 9.84], [6.371, 12.793, 7.296], [1.268, 8.468, 8.818], [11.466, 4.15, 8.681], [6.957, 4.548, 6.207], [4.28, 7.969, 15.249], [11.858, 5.888, 4.722], [14.632, 9.497, 11.693], [7.869, 13.702, 14.803], [9.537, 5.937, 3.162], [0.992, 14.324, 8.253], [10.695, 5.172, 14.556], [0.883, 2.524, 7.11], [0.391, 1.93, 2.981], [13.503, 2.808, 14.8], [11.098, 1.724, 11.438], [1.972, 6.23, 2.897], [2.92, 10.509, 12.476], [14.727, 2.496, 10.578], [11.875, 12.049, 2.564], [11.468, 2.008, 2.263], [13.816, 8.227, 3.221], [14.261, 8.291, 7.127], [2.359, 14.974, 12.346], [0.404, 2.236, 13.124], [10.95, 4.988, 11.369], [14.893, 4.75, 0.944], [1.834, 0.658, 1.008], [10.702, 6.436, 7.204], [4.288, 9.942, 9.581], [9.75, 3.003, 5.859], [4.929, 10.439, 6.821], [13.315, 11.154, 9.93], [9.674, 2.216, 15.104], [5.409, 7.547, 4.536], [6.184, 11.36, 2.837], [10.968, 10.945, 13.316], [2.126, 12.439, 4.011], [3.263, 8.741, 3.048], [7.514, 2.409, 1.533], [14.879, 6.615, 14.171], [15.256, 5.129, 9.918], [14.188, 11.317, 6.114], [5.911, 0.396, 14.298], [8.829, 9.528, 3.653], [7.625, 3.937, 9.029], [12.103, 8.875, 8.805], [8.28, 6.561, 14.707], [3.704, 12.108, 1.695], [5.072, 11.765, 13.612], [3.127, 14.425, 5.608], [8.576, 3.067, 11.82], [10.189, 10.207, 1.261], [7.561, 13.665, 2.232], [0.412, 10.003, 2.169], [4.224, 13.988, 10.529]]}}, "run_times": ["melt and quench on a learned NEP in LAMMPS, and an anneal on PET-MAD-S 1.6, 6 runs (100 atoms): 875 to 1,380 s each on 4 vCPUs (AMD EPYC).", "r²SCAN+rVV10 relaxation in VASP, 6 runs (100 atoms): 1,279 to 3,610 s each on 16 vCPUs (AMD EPYC, Intel Xeon).", "a step, with no result, 4 runs: 186 to 21,970 s each on 16 vCPUs (AMD EPYC, Intel Xeon).", "r²SCAN+rVV10 elastic constants in VASP, 6 runs (100 atoms): 1,007 to 2,014 s each on 16 vCPUs (AMD EPYC).", "HSE06 levels in VASP, 4 runs (100 atoms): 196 to 589 s each on 16 vCPUs (AMD EPYC, Intel Xeon).", "r²SCAN optical spectrum in VASP, 4 runs (100 atoms): 750 to 874 s each on 16 vCPUs (AMD EPYC)."]}